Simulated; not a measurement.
{"material": "amorphous Be₀.₈Al₀.₂O₁.₁ on GaN", "family": "amorphous insulators on GaN and silicon carbide", "design": {"channel": "GaN", "host": "Be", "guest": "Al", "share": 0.2, "nitrogen": 0}, "what": "one periodic stack of amorphous Be₀.₈Al₀.₂O₁.₁ and GaN(0001), with two interfaces", "formula": "Al14Be56Ga120H18N120O86", "method": "Quenched from the melt with the learned potential PET-MAD, and partly relaxed in r²SCAN with the channel's inner planes held. The barriers use this stack's line-up, HSE06 edges for the channel, and dielectric-dependent PBE0 edges for the vibrating glass. The channel is two mirrored halves, whose backs are capped with hydrogen and face each other across a gap.", "check_against_measurements": {"summary": "Barriers for holes were compared with 18 photoemission values from three groups, mostly of simple oxides on GaN. A change of insulator within one group's values was 0.63 eV off, against 1.03 eV for predicting no change, but among the metal oxides alone it was hardly better than predicting no change. Barriers for electrons failed the same check (1.6 eV off, no better than no change), and oxynitrides, the interface's own dipole and the other properties are unchecked.", "properties": {"barrier for holes": {"bar": "missed, with an error in a change of 0.63 eV, where 0.5 was allowed and predicting no change gives 1.03", "least_change_taken_as_resolved": "0.65 eV"}}, "failed": {"barrier for electrons": "an error in a change of 1.63 eV, against a bar of 0.50 and 1.60 for predicting no change"}}, "known_limit": "Against 12 measured cases on GaN and SiC, ten of this method's conduction edges were within about 0.8 eV, as often high as low. MgO's was about 3 eV too low, and that of an oxide of Al and Ti 1.5 eV too high. So a change in the barrier for electrons between insulators was no better than predicting none.", "caveats": ["By our own rule, a cell is partly crystallised if its cations' strongest Bragg peak is over half a perfect crystal's. Glassy ones have 0.15 to 0.4 of it, and some lie between.", "The hybrid's gaps of these glasses can miss those of real films by about 2 eV either way. Silica's is 9.9 eV against a measured 8.9 (Afanas'ev and Stesmans, 2000), and MgO's barriers on GaN are 2.3 eV for holes and 0.1 for electrons, against a measured 1.2 and 2.8 (Supardan and colleagues, 2019)."], "quench_ps": 14.1, "partly_crystallised": false, "strongest_bragg_peak_of_the_cations": 0.222, "barriers_ev": {"electrons": 3.002, "holes": 1.844}, "r2scan_gap_at_one_k_point_ev": 2.229, "largest_force_left_ev_angstrom": 0.031, "structure_from_learned_potential": {"lattice_angstrom": [[9.567, 5.524, 0.0], [-9.567, 5.524, 0.0], [0.0, 0.0, 46.167]], "sites_fractional": [["Ga", 0.9963, 0.4951, 0.6054], ["Ga", 0.1615, 0.8288, 0.6065], ["Ga", 0.9877, 0.9887, 0.6089], ["Ga", 0.1691, 0.3266, 0.6106], ["Ga", 0.3278, 0.6594, 0.6067], ["Ga", 0.3253, 0.157, 0.6065], ["Ga", 0.4993, 0.4993, 0.6063], ["Ga", 0.6566, 0.825, 0.6097], ["Ga", 0.4924, 0.9927, 0.6081], ["Ga", 0.6618, 0.331, 0.6063], ["Ga", 0.8338, 0.6668, 0.6059], ["Ga", 0.8532, 0.1712, 0.6104], ["N", 0.1623, 0.6636, 0.5936], ["N", 0.3296, 0.9944, 0.5922], ["N", 0.1565, 0.1566, 0.5949], ["N", 0.3323, 0.4948, 0.5928], ["N", 0.4958, 0.8295, 0.594], ["N", 0.4942, 0.3267, 0.5938], ["N", 0.6672, 0.6677, 0.5931], ["N", 0.8244, 0.9942, 0.5953], ["N", 0.6708, 0.1642, 0.598], ["N", 0.8275, 0.4966, 0.5928], ["N", 0.9971, 0.8312, 0.5928], ["N", 0.008, 0.3344, 0.5927], ["Ga", 0.1665, 0.6666, 0.5513], ["Ga", 0.3329, 0.9993, 0.5509], ["Ga", 0.1646, 0.1659, 0.5522], ["Ga", 0.3324, 0.4987, 0.5514], ["Ga", 0.4999, 0.8327, 0.5518], ["Ga", 0.499, 0.3326, 0.5512], ["Ga", 0.6668, 0.6676, 0.5513], ["Ga", 0.8319, 0.9991, 0.5524], ["Ga", 0.668, 0.1658, 0.5527], ["Ga", 0.8328, 0.5, 0.5508], ["Ga", 0.9999, 0.8338, 0.551], ["Ga", 0.0017, 0.333, 0.5513], ["N", 0.0, 0.5, 0.5376], ["N", 0.1667, 0.8333, 0.5376], ["N", 0.0, 0.0, 0.5376], ["N", 0.1667, 0.3333, 0.5376], ["N", 0.3333, 0.6667, 0.5376], ["N", 0.3333, 0.1667, 0.5376], ["N", 0.5, 0.5, 0.5376], ["N", 0.6667, 0.8333, 0.5376], ["N", 0.5, 0.0, 0.5376], ["N", 0.6667, 0.3333, 0.5376], ["N", 0.8333, 0.6667, 0.5376], ["N", 0.8333, 0.1667, 0.5376], ["Ga", 0.0, 0.5, 0.4952], ["Ga", 0.1667, 0.8333, 0.4952], ["Ga", 0.0, 0.0, 0.4952], ["Ga", 0.1667, 0.3333, 0.4952], ["Ga", 0.3333, 0.6667, 0.4952], ["Ga", 0.3333, 0.1667, 0.4952], ["Ga", 0.5, 0.5, 0.4952], ["Ga", 0.6667, 0.8333, 0.4952], ["Ga", 0.5, 0.0, 0.4952], ["Ga", 0.6667, 0.3333, 0.4952], ["Ga", 0.8333, 0.6667, 0.4952], ["Ga", 0.8333, 0.1667, 0.4952], ["N", 0.1667, 0.6667, 0.4814], ["N", 0.3333, 1.0, 0.4814], ["N", 0.1667, 0.1667, 0.4814], ["N", 0.3333, 0.5, 0.4814], ["N", 0.5, 0.8333, 0.4814], ["N", 0.5, 0.3333, 0.4814], ["N", 0.6667, 0.6667, 0.4814], ["N", 0.8333, 1.0, 0.4814], ["N", 0.6667, 0.1667, 0.4814], ["N", 0.8333, 0.5, 0.4814], ["N", 0.0, 0.8333, 0.4814], ["N", 1.0, 0.3333, 0.4814], ["Ga", 0.1667, 0.6667, 0.439], ["Ga", 0.3333, 1.0, 0.439], ["Ga", 0.1667, 0.1667, 0.439], ["Ga", 0.3333, 0.5, 0.439], ["Ga", 0.5, 0.8333, 0.439], ["Ga", 0.5, 0.3333, 0.439], ["Ga", 0.6667, 0.6667, 0.439], ["Ga", 0.8333, 1.0, 0.439], ["Ga", 0.6667, 0.1667, 0.439], ["Ga", 0.8333, 0.5, 0.439], ["Ga", 0.0, 0.8333, 0.439], ["Ga", 1.0, 0.3333, 0.439], ["N", 0.0, 0.5, 0.4251], ["N", 0.1667, 0.8333, 0.4251], ["N", 0.0, 0.0, 0.4251], ["N", 0.1667, 0.3333, 0.4251], ["N", 0.3333, 0.6667, 0.4251], ["N", 0.3333, 0.1667, 0.4251], ["N", 0.5, 0.5, 0.4251], ["N", 0.6667, 0.8333, 0.4251], ["N", 0.5, 0.0, 0.4251], ["N", 0.6667, 0.3333, 0.4251], ["N", 0.8333, 0.6667, 0.4251], ["N", 0.8333, 0.1667, 0.4251], ["Ga", 0.0, 0.5, 0.3827], ["Ga", 0.1667, 0.8333, 0.3827], ["Ga", 0.0, 0.0, 0.3827], ["Ga", 0.1667, 0.3333, 0.3827], ["Ga", 0.3333, 0.6667, 0.3827], ["Ga", 0.3333, 0.1667, 0.3827], ["Ga", 0.5, 0.5, 0.3827], ["Ga", 0.6667, 0.8333, 0.3827], ["Ga", 0.5, 0.0, 0.3827], ["Ga", 0.6667, 0.3333, 0.3827], ["Ga", 0.8333, 0.6667, 0.3827], ["Ga", 0.8333, 0.1667, 0.3827], ["N", 0.1667, 0.6667, 0.3689], ["N", 0.3333, 1.0, 0.3689], ["N", 0.1667, 0.1667, 0.3689], ["N", 0.3333, 0.5, 0.3689], ["N", 0.5, 0.8333, 0.3689], ["N", 0.5, 0.3333, 0.3689], ["N", 0.6667, 0.6667, 0.3689], ["N", 0.8333, 1.0, 0.3689], ["N", 0.6667, 0.1667, 0.3689], ["N", 0.8333, 0.5, 0.3689], ["N", 0.0, 0.8333, 0.3689], ["N", 1.0, 0.3333, 0.3689], ["H", 0.3333, 1.0, 0.3468], ["H", 0.1667, 0.1667, 0.3468], ["H", 0.3333, 0.5, 0.3468], ["H", 0.5, 0.8333, 0.3468], ["H", 0.6667, 0.6667, 0.3468], ["H", 0.6667, 0.1667, 0.3468], ["H", 0.8333, 0.5, 0.3468], ["H", 0.0, 0.8333, 0.3468], ["H", 1.0, 0.3333, 0.3468], ["Ga", 0.9956, 0.4978, 0.9994], ["Ga", 0.1672, 0.8332, 0.0069], ["Ga", 0.0029, 0.0028, 0.001], ["Ga", 0.1743, 0.3315, 0.9999], ["Ga", 0.3368, 0.6776, 0.9968], ["Ga", 0.3392, 0.1703, 0.9993], ["Ga", 0.501, 0.5003, 0.0009], ["Ga", 0.674, 0.8346, 0.002], ["Ga", 0.5078, 0.0084, 0.0009], ["Ga", 0.6711, 0.3396, 0.0002], ["Ga", 0.8305, 0.6625, 0.0016], ["Ga", 0.8381, 0.1666, 0.998], ["N", 0.1668, 0.6653, 0.0132], ["N", 0.3355, 0.0009, 0.0137], ["N", 0.1722, 0.1645, 0.0151], ["N", 0.3338, 0.5084, 0.0124], ["N", 0.5046, 0.8378, 0.0129], ["N", 0.502, 0.3342, 0.0149], ["N", 0.6653, 0.665, 0.0154], ["N", 0.8373, 0.0035, 0.0152], ["N", 0.6749, 0.1725, 0.0136], ["N", 0.8348, 0.5009, 0.0158], ["N", 0.9995, 0.8326, 0.0139], ["N", 0.0054, 0.334, 0.0122], ["Ga", 0.1667, 0.6641, 0.0565], ["Ga", 0.3352, 0.0023, 0.0569], ["Ga", 0.1677, 0.1666, 0.0566], ["Ga", 0.3333, 0.5014, 0.0554], ["Ga", 0.5003, 0.8333, 0.0558], ["Ga", 0.5006, 0.3336, 0.0564], ["Ga", 0.6659, 0.666, 0.0569], ["Ga", 0.8338, 0.0013, 0.0566], ["Ga", 0.6691, 0.1683, 0.0559], ["Ga", 0.8332, 0.4996, 0.0569], ["Ga", 0.9982, 0.8333, 0.057], ["Ga", 0.0004, 0.3327, 0.0552], ["N", 0.0, 0.5, 0.0701], ["N", 0.1667, 0.8333, 0.0701], ["N", 0.0, 0.0, 0.0701], ["N", 0.1667, 0.3333, 0.0701], ["N", 0.3333, 0.6667, 0.0701], ["N", 0.3333, 0.1667, 0.0701], ["N", 0.5, 0.5, 0.0701], ["N", 0.6667, 0.8333, 0.0701], ["N", 0.5, 0.0, 0.0701], ["N", 0.6667, 0.3333, 0.0701], ["N", 0.8333, 0.6667, 0.0701], ["N", 0.8333, 0.1667, 0.0701], ["Ga", 0.0, 0.5, 0.1125], ["Ga", 0.1667, 0.8333, 0.1125], ["Ga", 0.0, 0.0, 0.1125], ["Ga", 0.1667, 0.3333, 0.1125], ["Ga", 0.3333, 0.6667, 0.1125], ["Ga", 0.3333, 0.1667, 0.1125], ["Ga", 0.5, 0.5, 0.1125], ["Ga", 0.6667, 0.8333, 0.1125], ["Ga", 0.5, 0.0, 0.1125], ["Ga", 0.6667, 0.3333, 0.1125], ["Ga", 0.8333, 0.6667, 0.1125], ["Ga", 0.8333, 0.1667, 0.1125], ["N", 0.1667, 0.6667, 0.1264], ["N", 0.3333, 1.0, 0.1264], ["N", 0.1667, 0.1667, 0.1264], ["N", 0.3333, 0.5, 0.1264], ["N", 0.5, 0.8333, 0.1264], ["N", 0.5, 0.3333, 0.1264], ["N", 0.6667, 0.6667, 0.1264], ["N", 0.8333, 1.0, 0.1264], ["N", 0.6667, 0.1667, 0.1264], ["N", 0.8333, 0.5, 0.1264], ["N", 0.0, 0.8333, 0.1264], ["N", 1.0, 0.3333, 0.1264], ["Ga", 0.1667, 0.6667, 0.1688], ["Ga", 0.3333, 1.0, 0.1688], ["Ga", 0.1667, 0.1667, 0.1688], ["Ga", 0.3333, 0.5, 0.1688], ["Ga", 0.5, 0.8333, 0.1688], ["Ga", 0.5, 0.3333, 0.1688], ["Ga", 0.6667, 0.6667, 0.1688], ["Ga", 0.8333, 1.0, 0.1688], ["Ga", 0.6667, 0.1667, 0.1688], ["Ga", 0.8333, 0.5, 0.1688], ["Ga", 0.0, 0.8333, 0.1688], ["Ga", 1.0, 0.3333, 0.1688], ["N", 0.0, 0.5, 0.1826], ["N", 0.1667, 0.8333, 0.1826], ["N", 0.0, 0.0, 0.1826], ["N", 0.1667, 0.3333, 0.1826], ["N", 0.3333, 0.6667, 0.1826], ["N", 0.3333, 0.1667, 0.1826], ["N", 0.5, 0.5, 0.1826], ["N", 0.6667, 0.8333, 0.1826], ["N", 0.5, 0.0, 0.1826], ["N", 0.6667, 0.3333, 0.1826], ["N", 0.8333, 0.6667, 0.1826], ["N", 0.8333, 0.1667, 0.1826], ["Ga", 0.0, 0.5, 0.225], ["Ga", 0.1667, 0.8333, 0.225], ["Ga", 0.0, 0.0, 0.225], ["Ga", 0.1667, 0.3333, 0.225], ["Ga", 0.3333, 0.6667, 0.225], ["Ga", 0.3333, 0.1667, 0.225], ["Ga", 0.5, 0.5, 0.225], ["Ga", 0.6667, 0.8333, 0.225], ["Ga", 0.5, 0.0, 0.225], ["Ga", 0.6667, 0.3333, 0.225], ["Ga", 0.8333, 0.6667, 0.225], ["Ga", 0.8333, 0.1667, 0.225], ["N", 0.1667, 0.6667, 0.2389], ["N", 0.3333, 1.0, 0.2389], ["N", 0.1667, 0.1667, 0.2389], ["N", 0.3333, 0.5, 0.2389], ["N", 0.5, 0.8333, 0.2389], ["N", 0.5, 0.3333, 0.2389], ["N", 0.6667, 0.6667, 0.2389], ["N", 0.8333, 1.0, 0.2389], ["N", 0.6667, 0.1667, 0.2389], ["N", 0.8333, 0.5, 0.2389], ["N", 0.0, 0.8333, 0.2389], ["N", 1.0, 0.3333, 0.2389], ["H", 0.3333, 1.0, 0.261], ["H", 0.1667, 0.1667, 0.261], ["H", 0.3333, 0.5, 0.261], ["H", 0.5, 0.8333, 0.261], ["H", 0.6667, 0.6667, 0.261], ["H", 0.6667, 0.1667, 0.261], ["H", 0.8333, 0.5, 0.261], ["H", 0.0, 0.8333, 0.261], ["H", 1.0, 0.3333, 0.261], ["Be", 0.1602, 0.0103, 0.7573], ["O", 0.3234, 0.6343, 0.6453], ["Be", 0.5163, 0.702, 0.8441], ["Be", 0.8984, 0.7803, 0.7179], ["O", 0.345, 0.7483, 0.9588], ["Al", 0.9398, 0.0656, 0.8924], ["Be", 0.0835, 0.4567, 0.8918], ["O", 0.3023, 0.934, 0.691], ["Al", 0.4682, 0.865, 0.8691], ["Be", 0.985, 0.815, 0.6579], ["O", 0.4143, 0.7705, 0.836], ["Be", 0.9441, 0.7383, 0.7624], ["O", 0.2314, 0.066, 0.7264], ["Al", 0.3118, 0.6921, 0.9192], ["Be", 0.411, 0.8999, 0.6749], ["O", 0.868, 0.6295, 0.7373], ["O", 0.9276, 0.9258, 0.6487], ["O", 0.1369, 0.8425, 0.6464], ["Al", 0.7085, 0.9407, 0.8044], ["O", 0.8134, 0.9402, 0.9157], ["O", 0.704, 0.0974, 0.7281], ["O", 0.1327, 0.5721, 0.9169], ["Be", 0.0676, 0.4232, 0.7991], ["O", 0.4448, 0.8029, 0.6894], ["O", 0.8667, 0.5367, 0.9166], ["Be", 0.6978, 0.5319, 0.651], ["Be", 0.2838, 0.4196, 0.9011], ["O", 0.8265, 0.8929, 0.788], ["Be", 0.5792, 0.2338, 0.7652], ["Be", 0.4345, 0.4456, 0.6661], ["O", 0.3669, 0.3524, 0.9149], ["O", 0.1199, 0.1141, 0.7736], ["O", 0.4247, 0.534, 0.8382], ["O", 0.295, 0.7786, 0.8847], ["Be", 0.8109, 0.3712, 0.6571], ["O", 0.9491, 0.4949, 0.9621], ["O", 0.0187, 0.7525, 0.8743], ["O", 0.6512, 0.6669, 0.9201], ["Al", 0.2804, 0.655, 0.8131], ["O", 0.3925, 0.6537, 0.7836], ["Al", 0.7248, 0.2361, 0.7073], ["Be", 0.5299, 0.2812, 0.673], ["O", 0.8403, 0.1292, 0.8765], ["O", 0.3544, 0.8068, 0.7501], ["O", 0.9817, 0.877, 0.7471], ["O", 0.6292, 0.5976, 0.7831], ["Be", 0.8417, 0.2588, 0.888], ["Be", 0.4959, 0.7984, 0.7646], ["Be", 0.1275, 0.8671, 0.805], ["Be", 0.4224, 0.7652, 0.7216], ["O", 0.2787, 0.5777, 0.7272], ["Be", 0.6169, 0.6855, 0.7251], ["Be", 0.1306, 0.0933, 0.8422], ["Be", 0.0917, 0.153, 0.9477], ["O", 0.1218, 0.1284, 0.6816], ["Be", 0.4707, 0.8938, 0.9473], ["Be", 0.9423, 0.2322, 0.9332], ["Be", 0.7204, 0.7391, 0.7968], ["Be", 0.9789, 0.0959, 0.6678], ["Be", 0.3879, 0.5308, 0.7169], ["O", 0.5561, 0.7748, 0.7357], ["Be", 0.4582, 0.7039, 0.666], ["O", 0.6908, 0.2103, 0.7785], ["O", 0.9138, 0.3863, 0.8137], ["O", 0.7186, 0.8356, 0.9636], ["O", 0.1636, 0.7233, 0.8242], ["Be", 0.5279, 0.4629, 0.7605], ["O", 0.9515, 0.4463, 0.6429], ["O", 0.5584, 0.5208, 0.6445], ["O", 0.8441, 0.0242, 0.6891], ["O", 0.5943, 0.9407, 0.7786], ["O", 0.7616, 0.2896, 0.8636], ["Be", 0.9273, 0.9652, 0.7631], ["O", 0.6719, 0.3475, 0.9603], ["Be", 0.2656, 0.222, 0.6651], ["Be", 0.2462, 0.4146, 0.8455], ["O", 0.5143, 0.0353, 0.961], ["Al", 0.3927, 0.087, 0.7158], ["O", 0.0844, 0.3139, 0.78], ["O", 0.2244, 0.9366, 0.7775], ["O", 0.5698, 0.0442, 0.8627], ["O", 0.9984, 0.0086, 0.9614], ["O", 0.9736, 0.2041, 0.6438], ["O", 0.041, 0.1839, 0.9196], ["O", 0.6231, 0.7995, 0.6503], ["Be", 0.0428, 0.8893, 0.86], ["Be", 0.1418, 0.7973, 0.6941], ["O", 0.6706, 0.3718, 0.6513], ["O", 0.9355, 0.3406, 0.9131], ["O", 0.6354, 0.7685, 0.8197], ["O", 0.0326, 0.0182, 0.8698], ["Be", 0.0579, 0.6419, 0.7981], ["Be", 0.2652, 0.6353, 0.7585], ["Be", 0.9801, 0.4956, 0.9292], ["Be", 0.8437, 0.9804, 0.9498], ["Be", 0.1197, 0.0199, 0.7018], ["O", 0.1241, 0.9525, 0.8312], ["Be", 0.7315, 0.1163, 0.8524], ["O", 0.7526, 0.7515, 0.7044], ["O", 0.4747, 0.4709, 0.9621], ["O", 0.3845, 0.3902, 0.7826], ["Be", 0.794, 0.2381, 0.803], ["O", 0.373, 0.5753, 0.9137], ["O", 0.2007, 0.2459, 0.8319], ["Be", 0.259, 0.4873, 0.6634], ["O", 0.0885, 0.6439, 0.706], ["O", 0.5511, 0.1917, 0.6964], ["Be", 0.9341, 0.6044, 0.8893], ["O", 0.6055, 0.3757, 0.7554], ["O", 0.3081, 0.1238, 0.6456], ["Be", 0.1601, 0.5488, 0.704], ["O", 0.9129, 0.0769, 0.7452], ["O", 0.5815, 0.7912, 0.8726], ["Al", 0.769, 0.8586, 0.6733], ["O", 0.8437, 0.6616, 0.6475], ["O", 0.0045, 0.5226, 0.868], ["Be", 0.8942, 0.4051, 0.8461], ["O", 0.3762, 0.1888, 0.9595], ["O", 0.4174, 0.3135, 0.6816], ["O", 0.9838, 0.723, 0.7924], ["Be", 0.3472, 0.9345, 0.7629], ["Be", 0.6372, 0.0725, 0.7595], ["Be", 0.3477, 0.3133, 0.9491], ["O", 0.8205, 0.4059, 0.7228], ["O", 0.7737, 0.1049, 0.8206], ["O", 0.2684, 0.3581, 0.6466], ["O", 0.8228, 0.2688, 0.6766], ["Al", 0.5317, 0.1949, 0.9438], ["O", 0.1829, 0.4791, 0.8237], ["Be", 0.2888, 0.978, 0.6542], ["O", 0.8008, 0.6366, 0.9627], ["Al", 0.4689, 0.5547, 0.801], ["O", 0.201, 0.2887, 0.9627], ["Be", 0.0355, 0.1875, 0.7611], ["Al", 0.1434, 0.7052, 0.8623], ["O", 0.511, 0.5284, 0.7315], ["O", 0.1809, 0.4056, 0.8777], ["O", 0.1334, 0.5823, 0.7799], ["Al", 0.6398, 0.8146, 0.9077], ["O", 0.5065, 0.8562, 0.9181], ["O", 0.4677, 0.0829, 0.7505], ["Be", 0.6015, 0.1796, 0.8789], ["Be", 0.8102, 0.5041, 0.949], ["Al", 0.2142, 0.2733, 0.7943], ["O", 0.5565, 0.1938, 0.9077], ["Be", 0.8148, 0.0559, 0.7201], ["Be", 0.7367, 0.7155, 0.9487], ["O", 0.4267, 0.9656, 0.6455], ["O", 0.406, 0.5509, 0.6835], ["Be", 0.9428, 0.5596, 0.7196], ["O", 0.0257, 0.8456, 0.6939], ["Be", 0.746, 0.4664, 0.7414], ["Be", 0.9832, 0.3392, 0.6633], ["O", 0.1203, 0.4345, 0.6816], ["O", 0.852, 0.1372, 0.9586], ["Al", 0.4889, 0.5238, 0.9263]]}, "structure_after_r2scan": {"lattice_angstrom": [[9.567, 5.524, 0.0], [-9.567, 5.524, 0.0], [0.0, 0.0, 46.167]], "sites_fractional": [["Ga", 0.9963, 0.4961, 0.6055], ["Ga", 0.162, 0.8321, 0.6059], ["Ga", 0.9866, 0.9878, 0.6086], ["Ga", 0.1677, 0.3263, 0.6108], ["Ga", 0.3275, 0.66, 0.6067], ["Ga", 0.3309, 0.1611, 0.6068], ["Ga", 0.499, 0.5002, 0.607], ["Ga", 0.6565, 0.8259, 0.6095], ["Ga", 0.4929, 0.9929, 0.6081], ["Ga", 0.6632, 0.3327, 0.6066], ["Ga", 0.8337, 0.6663, 0.6059], ["Ga", 0.853, 0.1719, 0.6099], ["N", 0.1624, 0.6656, 0.5937], ["N", 0.3313, 0.9975, 0.5922], ["N", 0.1589, 0.156, 0.5958], ["N", 0.3322, 0.4952, 0.593], ["N", 0.4956, 0.8296, 0.5939], ["N", 0.4962, 0.3297, 0.5937], ["N", 0.6669, 0.6679, 0.5934], ["N", 0.8248, 0.9947, 0.595], ["N", 0.671, 0.1648, 0.5978], ["N", 0.8283, 0.4974, 0.5925], ["N", 0.9956, 0.831, 0.5924], ["N", 0.0084, 0.3356, 0.5925], ["Ga", 0.1664, 0.6667, 0.5514], ["Ga", 0.3332, 0.9999, 0.5509], ["Ga", 0.1651, 0.1658, 0.5525], ["Ga", 0.3326, 0.4987, 0.5516], ["Ga", 0.4999, 0.8328, 0.5518], ["Ga", 0.4993, 0.3332, 0.5513], ["Ga", 0.6667, 0.6675, 0.5515], ["Ga", 0.8316, 0.999, 0.5523], ["Ga", 0.668, 0.166, 0.5528], ["Ga", 0.8328, 0.5001, 0.5508], ["Ga", 0.9994, 0.8335, 0.5508], ["Ga", 0.0019, 0.3334, 0.5513], ["N", 0.0, 0.5, 0.5376], ["N", 0.1667, 0.8333, 0.5376], ["N", 0.0, 0.0, 0.5376], ["N", 0.1667, 0.3333, 0.5376], ["N", 0.3333, 0.6667, 0.5376], ["N", 0.3333, 0.1667, 0.5376], ["N", 0.5, 0.5, 0.5376], ["N", 0.6667, 0.8333, 0.5376], ["N", 0.5, 0.0, 0.5376], ["N", 0.6667, 0.3333, 0.5376], ["N", 0.8333, 0.6667, 0.5376], ["N", 0.8333, 0.1667, 0.5376], ["Ga", 0.0, 0.5, 0.4952], ["Ga", 0.1667, 0.8333, 0.4952], ["Ga", 0.0, 0.0, 0.4952], ["Ga", 0.1667, 0.3333, 0.4952], ["Ga", 0.3333, 0.6667, 0.4952], ["Ga", 0.3333, 0.1667, 0.4952], ["Ga", 0.5, 0.5, 0.4952], ["Ga", 0.6667, 0.8333, 0.4952], ["Ga", 0.5, 0.0, 0.4952], ["Ga", 0.6667, 0.3333, 0.4952], ["Ga", 0.8333, 0.6667, 0.4952], ["Ga", 0.8333, 0.1667, 0.4952], ["N", 0.1667, 0.6667, 0.4814], ["N", 0.3333, 1.0, 0.4814], ["N", 0.1667, 0.1667, 0.4814], ["N", 0.3333, 0.5, 0.4814], ["N", 0.5, 0.8333, 0.4814], ["N", 0.5, 0.3333, 0.4814], ["N", 0.6667, 0.6667, 0.4814], ["N", 0.8333, 1.0, 0.4814], ["N", 0.6667, 0.1667, 0.4814], ["N", 0.8333, 0.5, 0.4814], ["N", 0.0, 0.8333, 0.4814], ["N", 1.0, 0.3333, 0.4814], ["Ga", 0.1667, 0.6667, 0.439], ["Ga", 0.3333, 1.0, 0.439], ["Ga", 0.1667, 0.1667, 0.439], ["Ga", 0.3333, 0.5, 0.439], ["Ga", 0.5, 0.8333, 0.439], ["Ga", 0.5, 0.3333, 0.439], ["Ga", 0.6667, 0.6667, 0.439], ["Ga", 0.8333, 1.0, 0.439], ["Ga", 0.6667, 0.1667, 0.439], ["Ga", 0.8333, 0.5, 0.439], ["Ga", 0.0, 0.8333, 0.439], ["Ga", 1.0, 0.3333, 0.439], ["N", 0.0, 0.5, 0.4251], ["N", 0.1667, 0.8333, 0.4251], ["N", 0.0, 0.0, 0.4251], ["N", 0.1667, 0.3333, 0.4251], ["N", 0.3333, 0.6667, 0.4251], ["N", 0.3333, 0.1667, 0.4251], ["N", 0.5, 0.5, 0.4251], ["N", 0.6667, 0.8333, 0.4251], ["N", 0.5, 0.0, 0.4251], ["N", 0.6667, 0.3333, 0.4251], ["N", 0.8333, 0.6667, 0.4251], ["N", 0.8333, 0.1667, 0.4251], ["Ga", 0.0, 0.5, 0.3827], ["Ga", 0.1667, 0.8333, 0.3827], ["Ga", 0.0, 0.0, 0.3827], ["Ga", 0.1667, 0.3333, 0.3827], ["Ga", 0.3333, 0.6667, 0.3827], ["Ga", 0.3333, 0.1667, 0.3827], ["Ga", 0.5, 0.5, 0.3827], ["Ga", 0.6667, 0.8333, 0.3827], ["Ga", 0.5, 0.0, 0.3827], ["Ga", 0.6667, 0.3333, 0.3827], ["Ga", 0.8333, 0.6667, 0.3827], ["Ga", 0.8333, 0.1667, 0.3827], ["N", 0.1667, 0.6667, 0.3689], ["N", 0.3333, 1.0, 0.3689], ["N", 0.1667, 0.1667, 0.3689], ["N", 0.3333, 0.5, 0.3689], ["N", 0.5, 0.8333, 0.3689], ["N", 0.5, 0.3333, 0.3689], ["N", 0.6667, 0.6667, 0.3689], ["N", 0.8333, 1.0, 0.3689], ["N", 0.6667, 0.1667, 0.3689], ["N", 0.8333, 0.5, 0.3689], ["N", 0.0, 0.8333, 0.3689], ["N", 1.0, 0.3333, 0.3689], ["H", 0.3333, 1.0, 0.3468], ["H", 0.1667, 0.1667, 0.3468], ["H", 0.3333, 0.5, 0.3468], ["H", 0.5, 0.8333, 0.3468], ["H", 0.6667, 0.6667, 0.3468], ["H", 0.6667, 0.1667, 0.3468], ["H", 0.8333, 0.5, 0.3468], ["H", 0.0, 0.8333, 0.3468], ["H", 1.0, 0.3333, 0.3468], ["Ga", 0.9957, 0.4991, 0.9993], ["Ga", 0.1678, 0.8343, 0.0063], ["Ga", 0.0034, 0.0044, 0.0007], ["Ga", 0.1746, 0.3334, 0.9998], ["Ga", 0.3373, 0.6793, 0.9968], ["Ga", 0.3393, 0.1718, 0.9991], ["Ga", 0.5012, 0.5016, 0.0007], ["Ga", 0.6746, 0.8363, 0.0019], ["Ga", 0.5078, 0.01, 0.0006], ["Ga", 0.6714, 0.341, 1.0], ["Ga", 0.8308, 0.6638, 0.0015], ["Ga", 0.8381, 0.1678, 0.9979], ["N", 0.1673, 0.6665, 0.0132], ["N", 0.3359, 0.0024, 0.0136], ["N", 0.1727, 0.166, 0.015], ["N", 0.3345, 0.5097, 0.0125], ["N", 0.5053, 0.8398, 0.0129], ["N", 0.5025, 0.3357, 0.0148], ["N", 0.6657, 0.6665, 0.0153], ["N", 0.838, 0.005, 0.0151], ["N", 0.6749, 0.1739, 0.0135], ["N", 0.8348, 0.5021, 0.0157], ["N", 0.0001, 0.8341, 0.0137], ["N", 0.0055, 0.3352, 0.0122], ["Ga", 0.1667, 0.6643, 0.0563], ["Ga", 0.3352, 0.0025, 0.0567], ["Ga", 0.1678, 0.1667, 0.0564], ["Ga", 0.3333, 0.5016, 0.0553], ["Ga", 0.5005, 0.8337, 0.0556], ["Ga", 0.5007, 0.3339, 0.0563], ["Ga", 0.6658, 0.666, 0.0568], ["Ga", 0.8339, 0.0015, 0.0565], ["Ga", 0.6692, 0.1686, 0.0558], ["Ga", 0.8329, 0.4996, 0.0568], ["Ga", 0.9983, 0.8335, 0.0568], ["Ga", 0.0004, 0.3328, 0.0551], ["N", 0.0, 0.5, 0.0701], ["N", 0.1667, 0.8333, 0.0701], ["N", 0.0, 0.0, 0.0701], ["N", 0.1667, 0.3333, 0.0701], ["N", 0.3333, 0.6667, 0.0701], ["N", 0.3333, 0.1667, 0.0701], ["N", 0.5, 0.5, 0.0701], ["N", 0.6667, 0.8333, 0.0701], ["N", 0.5, 0.0, 0.0701], ["N", 0.6667, 0.3333, 0.0701], ["N", 0.8333, 0.6667, 0.0701], ["N", 0.8333, 0.1667, 0.0701], ["Ga", 0.0, 0.5, 0.1125], ["Ga", 0.1667, 0.8333, 0.1125], ["Ga", 0.0, 0.0, 0.1125], ["Ga", 0.1667, 0.3333, 0.1125], ["Ga", 0.3333, 0.6667, 0.1125], ["Ga", 0.3333, 0.1667, 0.1125], ["Ga", 0.5, 0.5, 0.1125], ["Ga", 0.6667, 0.8333, 0.1125], ["Ga", 0.5, 0.0, 0.1125], ["Ga", 0.6667, 0.3333, 0.1125], ["Ga", 0.8333, 0.6667, 0.1125], ["Ga", 0.8333, 0.1667, 0.1125], ["N", 0.1667, 0.6667, 0.1264], ["N", 0.3333, 1.0, 0.1264], ["N", 0.1667, 0.1667, 0.1264], ["N", 0.3333, 0.5, 0.1264], ["N", 0.5, 0.8333, 0.1264], ["N", 0.5, 0.3333, 0.1264], ["N", 0.6667, 0.6667, 0.1264], ["N", 0.8333, 1.0, 0.1264], ["N", 0.6667, 0.1667, 0.1264], ["N", 0.8333, 0.5, 0.1264], ["N", 0.0, 0.8333, 0.1264], ["N", 1.0, 0.3333, 0.1264], ["Ga", 0.1667, 0.6667, 0.1688], ["Ga", 0.3333, 1.0, 0.1688], ["Ga", 0.1667, 0.1667, 0.1688], ["Ga", 0.3333, 0.5, 0.1688], ["Ga", 0.5, 0.8333, 0.1688], ["Ga", 0.5, 0.3333, 0.1688], ["Ga", 0.6667, 0.6667, 0.1688], ["Ga", 0.8333, 1.0, 0.1688], ["Ga", 0.6667, 0.1667, 0.1688], ["Ga", 0.8333, 0.5, 0.1688], ["Ga", 0.0, 0.8333, 0.1688], ["Ga", 1.0, 0.3333, 0.1688], ["N", 0.0, 0.5, 0.1826], ["N", 0.1667, 0.8333, 0.1826], ["N", 0.0, 0.0, 0.1826], ["N", 0.1667, 0.3333, 0.1826], ["N", 0.3333, 0.6667, 0.1826], ["N", 0.3333, 0.1667, 0.1826], ["N", 0.5, 0.5, 0.1826], ["N", 0.6667, 0.8333, 0.1826], ["N", 0.5, 0.0, 0.1826], ["N", 0.6667, 0.3333, 0.1826], ["N", 0.8333, 0.6667, 0.1826], ["N", 0.8333, 0.1667, 0.1826], ["Ga", 0.0, 0.5, 0.225], ["Ga", 0.1667, 0.8333, 0.225], ["Ga", 0.0, 0.0, 0.225], ["Ga", 0.1667, 0.3333, 0.225], ["Ga", 0.3333, 0.6667, 0.225], ["Ga", 0.3333, 0.1667, 0.225], ["Ga", 0.5, 0.5, 0.225], ["Ga", 0.6667, 0.8333, 0.225], ["Ga", 0.5, 0.0, 0.225], ["Ga", 0.6667, 0.3333, 0.225], ["Ga", 0.8333, 0.6667, 0.225], ["Ga", 0.8333, 0.1667, 0.225], ["N", 0.1667, 0.6667, 0.2389], ["N", 0.3333, 1.0, 0.2389], ["N", 0.1667, 0.1667, 0.2389], ["N", 0.3333, 0.5, 0.2389], ["N", 0.5, 0.8333, 0.2389], ["N", 0.5, 0.3333, 0.2389], ["N", 0.6667, 0.6667, 0.2389], ["N", 0.8333, 1.0, 0.2389], ["N", 0.6667, 0.1667, 0.2389], ["N", 0.8333, 0.5, 0.2389], ["N", 0.0, 0.8333, 0.2389], ["N", 1.0, 0.3333, 0.2389], ["H", 0.3333, 1.0, 0.261], ["H", 0.1667, 0.1667, 0.261], ["H", 0.3333, 0.5, 0.261], ["H", 0.5, 0.8333, 0.261], ["H", 0.6667, 0.6667, 0.261], ["H", 0.6667, 0.1667, 0.261], ["H", 0.8333, 0.5, 0.261], ["H", 0.0, 0.8333, 0.261], ["H", 1.0, 0.3333, 0.261], ["Be", 0.162, 0.0201, 0.7572], ["O", 0.32, 0.634, 0.6453], ["Be", 0.5147, 0.7073, 0.8442], ["Be", 0.8939, 0.7816, 0.7174], ["O", 0.3459, 0.7511, 0.9588], ["Al", 0.9388, 0.0699, 0.8922], ["Be", 0.0839, 0.4612, 0.8916], ["O", 0.2966, 0.9327, 0.6908], ["Al", 0.4679, 0.8693, 0.8698], ["Be", 0.9838, 0.8188, 0.6574], ["O", 0.4119, 0.7746, 0.8368], ["Be", 0.9392, 0.7408, 0.7619], ["O", 0.2262, 0.0669, 0.7256], ["Al", 0.3108, 0.6951, 0.9191], ["Be", 0.4094, 0.9025, 0.6753], ["O", 0.8645, 0.6308, 0.7367], ["O", 0.9214, 0.9248, 0.6482], ["O", 0.1389, 0.8632, 0.6447], ["Al", 0.7053, 0.9464, 0.8042], ["O", 0.8134, 0.9438, 0.9156], ["O", 0.7024, 0.1044, 0.7267], ["O", 0.1326, 0.5728, 0.9172], ["Be", 0.0658, 0.4288, 0.7989], ["O", 0.4432, 0.8054, 0.6894], ["O", 0.8683, 0.5425, 0.9166], ["Be", 0.6991, 0.5299, 0.6513], ["Be", 0.2829, 0.4234, 0.9008], ["O", 0.823, 0.8985, 0.7876], ["Be", 0.5783, 0.2388, 0.7647], ["Be", 0.4433, 0.4549, 0.6684], ["O", 0.3654, 0.3559, 0.9148], ["O", 0.1232, 0.1236, 0.7728], ["O", 0.4248, 0.5396, 0.8382], ["O", 0.2934, 0.7825, 0.8851], ["Be", 0.8074, 0.3685, 0.6561], ["O", 0.9489, 0.498, 0.9621], ["O", 0.0196, 0.7591, 0.8741], ["O", 0.6505, 0.6706, 0.9201], ["Al", 0.2803, 0.6612, 0.8134], ["O", 0.3916, 0.662, 0.7837], ["Al", 0.7119, 0.2348, 0.7043], ["Be", 0.4931, 0.2549, 0.6686], ["O", 0.8396, 0.1338, 0.8764], ["O", 0.3523, 0.8124, 0.7496], ["O", 0.9733, 0.8783, 0.7462], ["O", 0.6295, 0.6033, 0.7829], ["Be", 0.8397, 0.2626, 0.888], ["Be", 0.4945, 0.8051, 0.7645], ["Be", 0.1256, 0.8753, 0.8041], ["Be", 0.422, 0.7704, 0.7216], ["O", 0.2756, 0.5796, 0.7274], ["Be", 0.6148, 0.6902, 0.7253], ["Be", 0.1289, 0.0988, 0.8416], ["Be", 0.0909, 0.157, 0.9475], ["O", 0.1228, 0.1244, 0.6791], ["Be", 0.4709, 0.8969, 0.9472], ["Be", 0.9401, 0.2354, 0.9331], ["Be", 0.7182, 0.745, 0.7966], ["Be", 0.9772, 0.0943, 0.6665], ["Be", 0.3853, 0.5335, 0.7173], ["O", 0.5555, 0.7806, 0.7358], ["Be", 0.4551, 0.7068, 0.666], ["O", 0.694, 0.2186, 0.7774], ["O", 0.9125, 0.3917, 0.8138], ["O", 0.7186, 0.8387, 0.9635], ["O", 0.1632, 0.729, 0.824], ["Be", 0.5255, 0.4675, 0.7607], ["O", 0.9508, 0.4463, 0.6429], ["O", 0.5602, 0.5222, 0.6453], ["O", 0.8451, 0.027, 0.6887], ["O", 0.5936, 0.9488, 0.778], ["O", 0.7609, 0.2945, 0.8635], ["Be", 0.9158, 0.9642, 0.7615], ["O", 0.6721, 0.3503, 0.9601], ["Be", 0.2676, 0.2345, 0.6661], ["Be", 0.2457, 0.4199, 0.8451], ["O", 0.5136, 0.0384, 0.9607], ["Al", 0.3882, 0.089, 0.7155], ["O", 0.0805, 0.3182, 0.7798], ["O", 0.2239, 0.944, 0.7769], ["O", 0.5692, 0.0482, 0.8628], ["O", 0.9984, 0.0124, 0.9612], ["O", 0.9741, 0.2047, 0.6431], ["O", 0.0394, 0.1879, 0.9195], ["O", 0.6195, 0.8014, 0.65], ["Be", 0.0438, 0.896, 0.8596], ["Be", 0.1388, 0.7983, 0.6956], ["O", 0.6688, 0.3696, 0.6491], ["O", 0.9325, 0.3434, 0.9132], ["O", 0.6306, 0.7731, 0.8191], ["O", 0.0314, 0.0237, 0.8693], ["Be", 0.0581, 0.6496, 0.7977], ["Be", 0.2623, 0.6403, 0.7585], ["Be", 0.98, 0.4986, 0.9292], ["Be", 0.8433, 0.9835, 0.9497], ["Be", 0.1164, 0.0188, 0.7009], ["O", 0.1229, 0.959, 0.8306], ["Be", 0.7303, 0.1208, 0.8523], ["O", 0.7485, 0.7531, 0.704], ["O", 0.4745, 0.4744, 0.9619], ["O", 0.3834, 0.3994, 0.7825], ["Be", 0.7931, 0.2447, 0.8028], ["O", 0.3736, 0.5797, 0.9132], ["O", 0.1996, 0.2514, 0.8315], ["Be", 0.2581, 0.4879, 0.6635], ["O", 0.0838, 0.6433, 0.7057], ["O", 0.5373, 0.1822, 0.6932], ["Be", 0.935, 0.6112, 0.8893], ["O", 0.6014, 0.379, 0.7549], ["O", 0.3468, 0.1457, 0.6472], ["Be", 0.1566, 0.5488, 0.7041], ["O", 0.9101, 0.0826, 0.7446], ["O", 0.5835, 0.7973, 0.8724], ["Al", 0.7649, 0.8605, 0.6732], ["O", 0.8455, 0.6613, 0.6472], ["O", 0.0053, 0.5282, 0.868], ["Be", 0.8939, 0.4109, 0.8461], ["O", 0.3762, 0.1924, 0.9593], ["O", 0.4134, 0.3199, 0.6836], ["O", 0.9834, 0.7303, 0.7919], ["Be", 0.3468, 0.9409, 0.7626], ["Be", 0.6419, 0.0807, 0.7586], ["Be", 0.3473, 0.3168, 0.9491], ["O", 0.8033, 0.41, 0.7177], ["O", 0.7703, 0.1104, 0.8204], ["O", 0.2676, 0.3602, 0.6465], ["O", 0.8161, 0.2615, 0.6748], ["Al", 0.5313, 0.1982, 0.9435], ["O", 0.1829, 0.4847, 0.8232], ["Be", 0.2931, 0.9826, 0.6541], ["O", 0.8002, 0.6395, 0.9626], ["Al", 0.4701, 0.5636, 0.8011], ["O", 0.2004, 0.2923, 0.9625], ["Be", 0.0325, 0.1902, 0.7614], ["Al", 0.1439, 0.7111, 0.862], ["O", 0.5099, 0.5335, 0.7315], ["O", 0.1802, 0.4101, 0.8775], ["O", 0.1307, 0.5874, 0.7795], ["Al", 0.6398, 0.8186, 0.9076], ["O", 0.5066, 0.8602, 0.9179], ["O", 0.4656, 0.0891, 0.7498], ["Be", 0.6005, 0.1843, 0.8787], ["Be", 0.8105, 0.5082, 0.9489], ["Al", 0.2133, 0.2813, 0.7939], ["O", 0.555, 0.199, 0.9074], ["Be", 0.8149, 0.0646, 0.7191], ["Be", 0.7363, 0.7188, 0.9486], ["O", 0.4221, 0.9585, 0.6451], ["O", 0.4047, 0.5556, 0.6838], ["Be", 0.9337, 0.56, 0.7177], ["O", 0.0225, 0.8453, 0.6934], ["Be", 0.7363, 0.469, 0.7389], ["Be", 0.9806, 0.3379, 0.6631], ["O", 0.1181, 0.4333, 0.6817], ["O", 0.851, 0.1395, 0.9586], ["Al", 0.488, 0.5273, 0.9262]]}, "definitions": "The barrier for holes is the channel's valence edge less the insulator's, and that for electrons is the insulator's conduction edge less the channel's. By our own rule, the glass's valence edge passes over one filled level for every 20 anions, which in oxides usually puts it 0.2 to 0.7 eV under the highest, and with nitrogen can put it further. Its conduction edge passes over up to as many empty levels that are spread over fewer than ten atoms.", "run_times": ["r²SCAN and HSE06 on the channel's crystal (4 atoms): 11 s on 16 vCPUs (Intel Xeon).", "melt, quench and vibrations of the glass with PET-MAD, 6 runs (147 atoms): 2,526 to 6,368 s each on 4 vCPUs (AMD EPYC).", "r²SCAN relaxation of the glass in the DFT code, 6 runs (147 atoms): 114 to 233 s each on 16 vCPUs (AMD EPYC).", "levels of the glass in the DFT code, once with HSE06 and twice with dielectric-dependent PBE0, 6 runs (147 atoms): 139 to 283 s each on 16 vCPUs (AMD EPYC, Intel Xeon).", "melt and quench of the insulator on the channel with PET-MAD, 10 runs (324 atoms): 936 to 5,584 s each on 16 vCPUs (AMD EPYC, Intel Xeon).", "r²SCAN relaxation of the stack in the DFT code, 10 runs (414 atoms): 238 to 607 s each on 16 vCPUs (AMD EPYC, Intel Xeon)."]}